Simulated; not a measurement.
{"formula": "InNbF5", "space_group": "Imma", "property": "magnetic ground state among collinear orders", "method": {"name": "r²SCAN+rVV10", "program": "dft", "known_error": "On insulators without a U in our tests, it told rightly whether a magnet has a net moment or is an antiferromagnet in 124 of 135, missed measured ordered moments by 0.4 μB on average, and gave an order to 9 of 22 that really have none. Its competing phases and elements may have used any of our builds. Put on one zero, their energies agreed within 0.13 meV per atom in nine of ten, but about one magnetic run in fifty ended in another state."}, "notes": ["The moments are spins alone, and a site's is that within a sphere whose radius is about 0.4 of its atom's shortest bond. That holds only a third to three quarters of a 4d or 5d ion's spin.", "Without a U, the gap in r²SCAN+rVV10 of a compound with moments on an open d shell can be several times too narrow."], "caution": "Some of these results are doubtful; see the notes after them.", "structure": {"cell": {"a": 7.975, "b": 8.019, "c": 7.837}, "sites": [["In", "4e", 0, 0.25, 0.7492], ["Nb", "4c", 0.25, 0.25, 0.25], ["F", "4e", 0, 0.25, 0.1871], ["F", "8g", 0.25, 0.0087, 0.25], ["F", "8i", 0.1831, 0.25, 0.491]], "relaxed_in": "r²SCAN+rVV10", "starting_structure": "a calculated one from the Alexandria database"}, "values": {"magnetic_order": "ferromagnetic", "kind_of_order_is_decided_in_this_method": false, "net_moment_μB_per_formula_unit": 1.0, "magnetisation_T": 0.093, "site_moments_μB": {"Nb": 0.47}, "list_of_orders_from_another_structure_or_filling": [{"order": "spins opposed in half of the Nb–Nb pairs at 3.98 Å and half at 5.61 Å", "energy_meV_per_magnetic_atom": -10.0}, {"order": "spins opposed in none of the Nb–Nb pairs at 3.98 Å and half at 5.61 Å", "energy_meV_per_magnetic_atom": -0.2}, {"order": "spins opposed in none of the Nb–Nb pairs at 3.98 Å and all at 5.61 Å", "energy_meV_per_magnetic_atom": -0.1}, {"order": "parallel spins", "energy_meV_per_magnetic_atom": 0}, {"order": "spins opposed in all of the Nb–Nb pairs at 3.98 Å and none at 5.61 Å", "energy_meV_per_magnetic_atom": 27}]}, "ground_state": {"method": "r²SCAN+rVV10", "program": "dft", "energy_above_hull_meV_per_atom": 88}, "notes_on_the_results": {"notes": ["By their coarse meshes of k-points, the list's energies can be several meV off.", "The runs in the list of orders had another structure, spin state or filling of the orbitals than the ground state, so their energies don't measure the coupling of its spins.", "In r²SCAN the crystal comes out antiferromagnetic instead.", "The magnetic order is undecided, since an order that lay near or below parallel spins in rougher runs has no final run on this structure. The values are for the lowest that has one. The pairs that F bridges at over 140° are Nb–F–Nb at 3.99 Å (152°).", "This is the lowest state found from 13 collinear starts. The list's distances and energies, per Nb, are from rougher runs with fewer k-points, on the structure to which parallel spins first relaxed. With the two compared states relaxed and with the full k-points, the best other state lies 9.8 meV per Nb higher. The list leaves out further states, from +29 up.", "Parallel spins gain 57 meV per Nb by a distortion that changes the crystal's symmetry, to which an opposed order led.", "A distortion to a lower symmetry strains the crystal by up to 0.5% and shifts atoms by up to 0.07 Å, which is averaged out in the structure that is given.", "Another order, which lay 0.2 meV per Nb below parallel spins in the rougher runs, has no final run on this state's structure. So their lead may be smaller."]}}